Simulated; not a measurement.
{"formula": "PrSi2", "space_group": "I4_1/amd", "property": "optical response and colour of a metal", "method": {"name": "r²SCAN", "program": "our DFT code", "known_error": "In our tests on 21 metals, its reflectance near 633 nm missed the measured one by 4 percentage points in the median, but by 19 to 28 in copper, TiN and AuAl₂, and in an earlier test by 38 in VN."}, "notes": ["The spectrum is that of independent particles, without local fields or spin–orbit coupling. The free electrons' damping isn't calculated, but taken as 0.1 eV. The transitions between bands are smeared by 0.1 eV, and their lifetimes, which would smooth peaks and dips, are left out.", "A reflectance is a flat surface's at normal incidence, and the colour is that of its mirror reflection in daylight. They and ε are means over polarisations. The film is free-standing and has that mean ε, and the sunlight is AM1.5G. The sphere is far smaller than the wavelength, and a value for a range is a mean over photon energy.", "The 4f electrons of Pr are held in the core, so every transition from or to them is missing.", "The lowest plasmon is taken as the first energy at which ε₁ rises through zero with an ε₂ under 2, or under 5 if that zero is sharp. The strongest peak of energy loss can lie far higher. Over 8 eV ε₁ often grazes zero, so the plasmon can be many eV wide, and another zero could have counted. Its energy hasn't been tested against measurement.", "The remaining notes are on the crystal's structure and ground state.", "Pr is calculated as trivalent, with its 4f electrons held in the core, so their moment and levels are left out. Its PAW file is pslibrary's, regenerated with an added f projector that was set by agreement with VASP."], "caution": "The crystal's structure or ground state is in some doubt; see the notes after the results.", "structure": {"origin_choice": 2, "cell": {"a": 4.304, "c": 13.717}, "sites": [["Pr", "4a", 0, 0.75, 0.125], ["Si", "8e", 0, 0.25, 0.29]], "relaxed_in": "r²SCAN", "starting_structure": "a calculated one from the Materials Project"}, "values": {"unscreened_plasma_energy_of_free_electrons_eV": 5.53, "least_unscreened_plasma_energy_over_polarisations_eV": 5.29, "polarisation_of_plasmon_and_onset": "none, as they are those of the mean ε", "lowest_plasmon_eV": 15.07, "interband_onset_eV": null, "reflectance_percent": {"450 nm": 55, "550 nm": 58, "633 nm": 61, "650 nm": 61}, "permittivity_at_633_nm": {"ε1": -6.7, "ε2": 22}, "interband_ε2": {"0.5 eV": 71, "0.75 eV": 43, "1 eV": 32, "1.25 eV": 25, "1.5 eV": 25, "2 eV": 20, "3 eV": 12, "5 eV": 10}, "plasmonic_quality_−ε1/ε2_at_633_nm": 0.31, "colour_CIELAB": {"L*": 81, "a*": 1, "b*": 3, "C*": 4}, "sunlight_absorbed_by_an_opaque_piece_percent": 35, "daylight_through_a_10_nm_film_percent": 24, "width_of_hyperbolic_range_eV": 0.0, "absorption_of_a_small_sphere_in_water_um2_per_um3": {"400 to 700 nm": 17, "700 to 1350 nm": 4.9}, "mean_interband_ε2_from_800_to_2500_nm": 36}, "ground_state": {"method": "r²SCAN", "program": "our DFT code", "energy_above_hull_meV_per_atom": 10, "magnetic_order_without_4f_moments": "none"}, "notes_on_the_results": {"notes": ["The free electrons' plasma energy is 5.53 eV (5.6 across c and 5.3 along c). With the transitions between bands, the lowest plasmon lies at 15.07 eV, where the mean ε₁ rises through zero and ε₂, with the free electrons' part, is 0.18.", "The mean ε₂ of the transitions between bands is already over 1 at 0.3 eV, the lowest energy that is looked at, so no onset is given. A clear window, in which it stays under 1 just above the plasmon, is looked for only where the plasmon lies under 5 eV.", "At 633 nm, depending on the polarisation, it reflects 62% across c and 59% along c, a contrast of 3 points.", "The absorption of a small sphere of it in water has no strong, clear peak between 0.5 and 5 eV, but rises to 52 μm² per μm³ by 5 eV. The sphere's plasmon needs ε₁ near −3.5 and a small ε₂.", "From 2.90 eV to 3.58 eV, ε₁ is negative for one polarisation and positive for another. But to count as hyperbolic it has to be larger in size than ε₂ in both, and no such range is 0.05 eV wide. Within that stretch it comes nearest at 3.44 eV, where ε is −1.8 + 9.2i across c and 1.4 + 15i along c.", "The remaining notes are on the crystal's structure and ground state.", "Learned potentials relaxed some other structures of this formula and put them higher, and DFT didn't calculate them, so one may still be lower."]}, "run_times": {"this_property": ["Our DFT code, r²SCAN single point with independent-particle optics (6 atoms, 512 k-points, 47 empty bands): 2.9 min on 4 vCPUs (AMD EPYC)."]}}